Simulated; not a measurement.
{"formula": "Cr3O8", "space_group": "C2/m", "property": "dielectric response", "method": {"name": "r²SCAN+U+rVV10 (U = 1 eV on Cr) finite displacements for the vibrations and the Born charges, by forces and Berry phases, and HSE06 perturbation theory for the electronic permittivity, at 0 K, in its magnetic order and averaged over that order's domains", "program": "dft", "known_error": "In our tests of this method on magnetic insulators in which HSE06 gave a value, most of them with a U, the electronic permittivity was typically 5% from the measured one (12 crystals, whose mean errors reached 10%), and the static one typically 7% (15, many measured at room temperature, whose mean errors reached 21%), but no tested crystal was made of layers or chains."}, "notes": ["Perturbation theory here doesn't take r²SCAN with spin, so the electronic permittivity is HSE06's, on the same structure.", "The indices and the reflectance, at normal incidence, hold well below the gap and above the vibrations, and the polarisability is by Clausius and Mossotti's relation. A single permittivity is a mean over directions, and the single index and the reflectance follow from the mean electronic permittivity. The principal indices are listed lowest first, and the birefringence is their spread.", "Tensors have x along a and y in the plane of a and b, and a Born tensor is that of the atom at its site's listed position, with a row for each direction of the field. An element's sites are numbered in the structure's order.", "The listed frequencies are harmonic, at Γ and transverse, with each degenerate set given once. Stability away from Γ wasn't calculated.", "The remaining notes are on the crystal's structure and ground state.", "r²SCAN+U+rVV10 can choose the wrong magnetic order, or give one to a crystal that really has none."], "caution": "Some of these results are doubtful; see the notes after them.", "values": {"static_permittivity": 22.7, "electronic_permittivity": 5.58, "ionic_permittivity": 17.1, "refractive_index": 2.36, "principal_refractive_indices": [2.079, 2.299, 2.669], "birefringence": 0.59, "reflectance_below_the_gap": 0.164, "electronic_polarisability_Å3_per_formula_unit": 19.7, "static_permittivity_tensor": [[13.3, 0, -2.6], [0, 47.3, 0], [-2.6, 0, 7.36]], "electronic_permittivity_tensor": [[5.08, 0, -0.39], [0, 7.12, 0], [-0.39, 0, 4.53]], "born_charges_e": [{"site": "Cr1", "mean": 7.16, "tensor": [[5.92, 0, -2.83], [0, 10.39, 0], [-0.01, 0, 5.18]]}, {"site": "Cr2", "mean": 4.68, "tensor": [[4.52, 0, 0.85], [0, 6.08, 0], [-0.85, 0, 3.45]]}, {"site": "O1", "mean": -1.8, "tensor": [[-3.67, 0, -1.97], [0, -0.6, 0], [-1.08, 0, -1.11]]}, {"site": "O2", "mean": -1.03, "tensor": [[-0.42, 0, 0.44], [0, -0.47, 0], [0.8, 0, -2.2]]}, {"site": "O3", "mean": -2.72, "tensor": [[-1.69, -1.75, 1.05], [-2.17, -5.1, 1.92], [0.57, 1.12, -1.36]]}], "infrared_active_frequencies_cm-1": [160, 197, 211, 231, 271, 338, 366, 369, 410, 461, 472, 706, 792, 904, 1051], "permittivity_that_each_adds": [0.08, 2.16, 3.76, 4.6, 1.3, 0.37, 0.26, 0.34, 0.3, 1.22, 0.4, 1.32, 0.62, 0.27, 0.09], "other_optical_frequencies_cm-1": [84, 116, 143, 181, 258, 288, 392, 397, 399, 416, 468, 657, 869, 953, 1066], "highest_polar_longitudinal_frequency_cm-1": 1092}, "structure": {"cell": {"a": 8.709, "b": 5.363, "c": 5.848, "beta": 89.1}, "sites": [["Cr", "2a", 0, 0, 0], ["Cr", "4i", 0.3539, 0, 0.259], ["O", "4i", 0.2157, 0, 0.0717], ["O", "4i", 0.2902, 0, 0.5103], ["O", "8j", 0.035, 0.2451, 0.7798]], "relaxed_in": "r²SCAN+U+rVV10 (U = 1 eV on Cr)", "starting_structure": "a calculated one from the Materials Project"}, "ground_state": {"method": "r²SCAN+U+rVV10", "program": "dft", "energy_above_hull_meV_per_atom": 99, "magnetic_order": "antiferromagnetic"}, "notes_on_the_results": {"notes": ["Light that passes straight through the layers has indices of 2.246 and 2.669, which differ by 0.422.", "For a field straight across the layers the static permittivity is 7.36. Of the 17.1 that the ions add to the mean permittivity, 4.60 comes from the vibration at 231 cm⁻¹ (kinetic energy 74% O and 26% Cr), 3.76 from that at 211 cm⁻¹ (62% O and 38% Cr) and 2.16 from that at 197 cm⁻¹ (95% O). The polar vibrations' mean frequency, weighted by what each adds and taken over inverse squares, is 253 cm⁻¹.", "The lowest optical vibration's kinetic energy is 84% O and 16% Cr, and the highest one's 72% O and 28% Cr.", "Where the gap without exact exchange is narrow or closed, as it is here, HSE06's electronic permittivity can be far off.", "The structure's symmetry forbids piezoelectricity.", "For comparison, the crystal was relaxed again and calculated wholly in PBEsol, with a U of 2.8 eV on Cr, without dispersion forces. Its volume there is 19.1% larger, and its space group is P-1. Its gap on the k-mesh is then 0.72 eV. That gives a mean electronic permittivity of 5.89 and a static one of 16.7, with the lowest vibration at 89 cm⁻¹. That relaxation, and any run in PBEsol with phonons or Berry phases, count in this record's times, but not in its values.", "The remaining notes are on the crystal's structure and ground state.", "The crystal's relaxation moved far from the starting structure.", "Another structure of this formula, one from Alexandria in space group Pnnm, lies 7 meV per atom below the crystal.", "In its magnetic order, a distortion shifts atoms by up to 0.01 Å, which is averaged out in the structure that is given.", "In our tests on oxides of tetravalent or pentavalent Cr, so narrow a gap in r²SCAN with a U was typically a quarter of HSE06's. So it may be several times too narrow, though the only one that we could set against measurement was too wide."]}, "run_times": {"this_property": ["r²SCAN+U+rVV10 finite-difference Γ-point phonons with their ground state (22 atoms, 80 k-points, spin-polarised): 97 min on 16 vCPUs (AMD EPYC).", "r²SCAN+U+rVV10 single point with Berry-phase polarisation, 31 runs (22 atoms, 224 k-points, spin-polarised): 3.2 to 9.3 min each on 16 vCPUs, summing to 2.7 h.", "r²SCAN+U+rVV10 single point with Berry-phase polarisation, 3 runs (22 atoms, 224 k-points, spin-polarised): 36 s each on one H100 GPU, summing to 1.8 min.", "HSE06 single point (22 atoms, 32 k-points, spin-polarised): 7.2 min on 16 vCPUs (AMD EPYC).", "HSE06 DFPT permittivity and Born charges with their ground state (22 atoms, 32 k-points, spin-polarised): 44 min on 32 vCPUs (AMD EPYC).", "PBEsol+U single point, 3 runs (22 atoms, spin-polarised): from 14 s (36 k-points) to 94 s (128 k-points) on 4 vCPUs (Intel Xeon), summing to 2.2 min.", "PBEsol+U single point, 2 runs (22 atoms, 16 k-points, spin-polarised, light settings): 3 to 4 s each on one H100 GPU.", "PBEsol+U search for the lowest filling of the orbitals (22 atoms, 12 k-points, spin-polarised, light settings): 64 s on 4 vCPUs (Intel Xeon 6975P-C).", "PBEsol+U search for the lowest filling of the orbitals (22 atoms, 12 k-points, spin-polarised, light settings): 3 s on 16 vCPUs (AMD EPYC).", "PBEsol+U relaxation, 3 runs (22 atoms, spin-polarised): from 12 s (72 k-points, 2 steps) to 38 s (72 k-points, 16 steps) on 16 vCPUs (AMD EPYC), summing to 68 s.", "PBEsol+U single point with band energies (22 atoms, 120 k-points, bands at 215 k-points, spin-polarised): 4 s on one H100 GPU.", "PBEsol+U single point with band energies (22 atoms, 120 k-points, bands at 53 k-points, spin-polarised): 21 s on 16 vCPUs (Intel Xeon).", "PBEsol+U DFPT Γ-point phonons, permittivity and Born charges with their ground state (22 atoms, 120 k-points, further k-points of its own for the field's response, spin-polarised): 10 min on 16 vCPUs (Intel Xeon).", "Together these used 97 vCPU-hours and 2.0 min of an H100."]}}